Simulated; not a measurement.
{"property": "hyperfine couplings of a paramagnetic defect, as ESR and ENDOR would see them", "host": "α-quartz SiO₂", "formula": "SiO2", "defect": "Cd on a site of Si", "symbol": "Cd_Si", "charge": -1, "spin_S": "1/2", "method": "Every coupling is calculated by DFT, and not measured, in the plane-wave PAW program VASP 6.6.1 (a patched build), with the tensors as in Szász, Hornos, Marsman and Gali (Phys. Rev. B 88, 075202). Each is under its method's name: the screened hybrid HSE06; DD-PBE0, an unscreened hybrid with a share of 1/ε∞ = 0.417 of exact exchange (with ε∞ from r²SCAN in our DFT code); the meta-GGA r²SCAN; or the GGA PBEsol. With less exact exchange a trapped carrier tends to spread further. The cell has 144 sites, on r²SCAN's lattice from our DFT code, with the Γ point alone, a cutoff of 400 eV and the PAW files Cd_GW, O and Si_GW. The starting structure and the spin came from an earlier search over sites, shapes and spins, in r²SCAN and HSE06 in our DFT code. HSE06 relaxed it at that spin, aiming at forces under 0.05 eV/Å. Each method was then made self-consistent at that one structure and spin, from HSE06's orbitals. The contact term includes VASP's perturbative term for the core's polarisation at O, which VASP finds with a GGA's potential in every method. It leaves out the frozen core's polarisation at Cd and Si. The calculation is scalar-relativistic, with no spin–orbit coupling, and so has no g shift and no orbital term. It has no vibrations either. Nuclear spins, moments and abundances are from EasySpin's table, after Stone (IAEA INDC(NDS)-0658 and 0650).", "lab_check": "For nuclei other than transition-metal guests' own, the method passed its check against 73 measured couplings of 45 centres: HSE06's median error in a coupling's size was 7%, with 65 within 30%. DD-PBE0's was 7%, r²SCAN's 10% and PBEsol's 19%. HSE06's median error in 16 measured quadrupole couplings' sizes was 8%, and 58 of 71 centres had the point group of their source's model. Signs weren't checked, and many of the measured values were read from abstracts or from others' tables. Another 8 measured centres have no finished calculation.", "known_error": "In tests in HSE06 on a few centres, the largest coupling of the atom with the most spin changed by up to 7% in a cell twice as large (5 centres, in SiC, AlN, Si₃N₄ and HfO₂), by up to 3% with a higher cutoff and finer grids (9 centres), and by under 1% when relaxed further (10). In the first two of those tests, weaker couplings changed by up to 11% and 6%. All of those were at the Γ point. For five more centres in smaller cells of InGaZnO₄, In₂O₃ and ZnO, three of them at a mean-value point, the higher cutoff and finer grids changed none by over 4%. In narrower gaps the spin reaches further, and the errors are larger: for Se⁺ in Si, in PBEsol, 512 sites on a mesh changed the nearest Si's coupling by about 20%, and a weaker one by over a factor of two. Each PAW file was tested on a few small radicals or free ions, against all-electron X2C in PySCF in the same functional, with the coupling's operator by our own code. Each isotope below has VASP's error in a for the worst test with s-like spin, and for the worst with pure p or d spin, whose a comes from polarisation alone, where there was such a test. Those errors are percentages of the all-electron HSE06 value, and a positive one lies on the side away from zero. With p or d spin, much of r²SCAN's and PBEsol's difference from HSE06 in a is this error in the core's treatment, so b and the atoms' spins compare the functionals more fairly. The field gradients weren't tested in that way. Quadrupole couplings of B, Zn, Ga, Ge and In may be somewhat off. Searching 47 defects again, with three times the random moves, found a state that was over 0.1 eV lower at 5 of their 154 stable charges (3%), all in oxides.", "definitions": "Couplings are for H = S·A·I, with the state's whole spin S, and include the sign of the isotope's magnetic moment. The isotropic part a is the contact term. The axial part b is half of the dipolar principal value of largest size, so an axial tensor has a + 2b along its axis and a − b across it. At g = 2, 28.0 MHz splits a line by 1 mT. Vzz is the electric field gradient's principal value of largest size, and η is |Vxx − Vyy|/|Vzz|. In the methods other than HSE06, b and Vzz are from the principal values whose axes lie nearest to HSE06's. An atom's spin is the net spin, in electrons, of all the space that is nearer to it than to any other atom, so a vacancy's is shared among its neighbours. The parts by angular momentum are those within its PAW sphere, which misses much of a diffuse orbital and can take in some of a neighbour's. Places are in Å from the defect's middle. They and the axes are in the Cartesian frame of the primitive cell below. A small v is a vacancy.", "structure_in_HSE06": {"in_words": "One Cd lies 0.58 Å from a 4-fold site of Si, with 4 O at 2.03 to 2.40 Å.", "atoms_as_element_x_y_z_spin": ["Cd 0.00 0.00 0.00 0.00", "O -1.14 1.16 1.21 0.00", "O 1.71 0.30 -1.10 0.03", "O -0.93 -1.82 -0.19 0.00", "O 1.54 -0.73 1.69 0.90"]}, "spin_on_all_atoms_by_element": {"HSE06": {"Cd": 0.0, "O": 1.0, "Si": 0.0}, "DD-PBE0": {"Cd": 0.0, "O": 1.0, "Si": 0.0}, "r²SCAN": {"Cd": 0.0, "O": 1.01, "Si": -0.01}, "PBEsol": {"Cd": 0.01, "O": 0.99, "Si": 0.0}}, "isotopes": {"¹¹¹Cd": {"I": "1/2", "γ/2π_MHz/T": -9.069, "natural_abundance_percent": 12.8, "tests_on_radicals": {"with s-like spin": {"all_electron_a_in_HSE06_MHz": -3658, "VASP's_error_percent": {"HSE06": -2, "r²SCAN": -4, "PBEsol": 2}}, "VASP's_error_in_b_in_HSE06_percent": 3}}, "¹⁷O": {"I": "5/2", "γ/2π_MHz/T": -5.774, "Q_barn": -0.0256, "natural_abundance_percent": 0.038, "tests_on_radicals": {"with s-like spin": {"all_electron_a_in_HSE06_MHz": -275, "VASP's_error_percent": {"HSE06": 3, "r²SCAN": 15, "PBEsol": 6}}, "with pure p spin": {"all_electron_a_in_HSE06_MHz": -58.8, "VASP's_error_percent": {"HSE06": 5, "r²SCAN": 69, "PBEsol": 19}}, "VASP's_error_in_b_in_HSE06_percent": 2}}, "²⁹Si": {"I": "1/2", "γ/2π_MHz/T": -8.465, "natural_abundance_percent": 4.6832, "tests_on_radicals": {"with s-like spin": {"all_electron_a_in_HSE06_MHz": -416, "VASP's_error_percent": {"HSE06": 1, "r²SCAN": -5, "PBEsol": 2}}, "with pure p spin": {"all_electron_a_in_HSE06_MHz": -145, "VASP's_error_percent": {"HSE06": 3, "r²SCAN": -15, "PBEsol": 8}}, "VASP's_error_in_b_in_HSE06_percent": -1}}}, "about_the_shells": "No symmetry was imposed on the runs. The approximate point group has those of the crystal's operations that keep the nearby atoms within 0.07 Å (0.2 Å in a flexible network, if its bonds match), and the main spins and their couplings within 15%, in HSE06 or on a mesh if one was run. Spins and tensors are averaged over it, since the supercell and its k-point often have less symmetry than the defect. Where they split like nuclei by more than that, the group found is too low. A shell is the nuclei of one element that lie about as far from the defect's middle and whose principal values match within about 5% of the largest, by symmetry or by chance. Its values are their mean, and its place, neighbours and axis are those of one of them. Only the defect's own atoms, those with the most spin and the most strongly coupled are given, and none that lies nearly as close to the defect's image in the next cell. The values are for one frozen structure, whose spin can be gathered on fewer atoms than ESR finds. A real centre that hops or tunnels between like distortions shows their average, and one on another of the host's sites may differ.", "approximate_point_group": "C1", "shells": [{"nucleus": "¹¹¹Cd", "count": 1, "role": "the defect's own", "place_Å": "0.00 0.00 0.00", "from_the_nearest_atom_with_the_most_spin_Å": 2.4, "neighbours": "4 O at 2.03 to 2.40 Å", "spin_on_each_atom": {"HSE06": -0.002, "DD-PBE0": -0.002, "r²SCAN": 0.0, "PBEsol": 0.008}, "spin_in_its_sphere_in_HSE06": {"s": -0.001, "p": -0.003, "d": 0.001}, "isotropic_a_MHz": {"HSE06": 22.7, "DD-PBE0": 12.4, "r²SCAN": 49.0, "PBEsol": 76.9}, "axial_b_MHz": {"HSE06": 1.27, "DD-PBE0": 0.83, "r²SCAN": 3.11, "PBEsol": 7.49}, "principal_values_in_HSE06_MHz": [25.3, 22.2, 20.8], "axis_of_b_in_HSE06": "0.67 0.16 0.73"}, {"nucleus": "¹⁷O", "count": 1, "role": "the one with the most spin in HSE06", "place_Å": "1.54 -0.73 1.69", "neighbours": "1 Si at 1.66 Å and 1 Cd at 2.40 Å", "spin_on_each_atom": {"HSE06": 0.902, "DD-PBE0": 0.943, "r²SCAN": 0.792, "PBEsol": 0.613}, "spin_in_its_sphere_in_HSE06": {"s": 0.012, "p": 0.706}, "isotropic_a_MHz": {"HSE06": -42.7, "DD-PBE0": -54.2, "r²SCAN": -86.9, "PBEsol": -17.8}, "core's_part_of_a_in_HSE06_MHz": 111, "axial_b_MHz": {"HSE06": -132, "DD-PBE0": -137, "r²SCAN": -118, "PBEsol": -88.3}, "principal_values_in_HSE06_MHz": [-308, 90.4, 89.0], "axis_of_b_in_HSE06": "-0.66 -0.07 0.75", "quadrupole_coupling_eQVzz/h_MHz": {"HSE06": -15.1, "DD-PBE0": -15.8, "r²SCAN": -13.0, "PBEsol": -8.83}, "η_in_HSE06": 0.49}, {"nucleus": "²⁹Si", "count": 1, "place_Å": "2.01 -2.25 2.15", "from_the_nearest_atom_with_the_most_spin_Å": 1.66, "neighbours": "4 O at 1.60 to 1.66 Å", "spin_on_each_atom": {"HSE06": -0.004, "DD-PBE0": -0.003, "r²SCAN": -0.007, "PBEsol": -0.002}, "spin_in_its_sphere_in_HSE06": {"s": -0.004, "p": -0.009, "d": 0.003}, "isotropic_a_MHz": {"HSE06": 39.0, "DD-PBE0": 41.1, "r²SCAN": 37.4, "PBEsol": 29.1}, "axial_b_MHz": {"HSE06": -1.05, "DD-PBE0": -0.89, "r²SCAN": -0.88, "PBEsol": -0.76}, "principal_values_in_HSE06_MHz": [40.2, 39.9, 36.9], "axis_of_b_in_HSE06": "-0.30 0.95 -0.10"}, {"nucleus": "¹⁷O", "count": 1, "place_Å": "0.95 -2.64 3.28", "from_the_nearest_atom_with_the_most_spin_Å": 2.55, "neighbours": "2 Si at 1.60 to 1.62 Å", "spin_on_each_atom": {"HSE06": 0.053, "DD-PBE0": 0.039, "r²SCAN": 0.061, "PBEsol": 0.062}, "spin_in_its_sphere_in_HSE06": {"s": 0.001, "p": 0.049}, "isotropic_a_MHz": {"HSE06": -3.97, "DD-PBE0": -5.74, "r²SCAN": -6.33, "PBEsol": -0.98}, "core's_part_of_a_in_HSE06_MHz": 8.32, "axial_b_MHz": {"HSE06": -10.3, "DD-PBE0": -8.04, "r²SCAN": -11.5, "PBEsol": -10.7}, "principal_values_in_HSE06_MHz": [-24.6, 6.33, 6.32], "axis_of_b_in_HSE06": "-0.04 0.91 -0.41", "quadrupole_coupling_eQVzz/h_MHz": {"HSE06": -5.24, "DD-PBE0": -5.46, "r²SCAN": -4.94, "PBEsol": -4.93}, "η_in_HSE06": 0.42}, {"nucleus": "¹⁷O", "count": 1, "place_Å": "1.71 0.30 -1.10", "from_the_nearest_atom_with_the_most_spin_Å": 2.97, "neighbours": "1 Si at 1.57 Å and 1 Cd at 2.05 Å", "spin_on_each_atom": {"HSE06": 0.029, "DD-PBE0": 0.011, "r²SCAN": 0.093, "PBEsol": 0.137}, "spin_in_its_sphere_in_HSE06": {"s": 0.001, "p": 0.026}, "isotropic_a_MHz": {"HSE06": -7.05, "DD-PBE0": -5.41, "r²SCAN": -13.3, "PBEsol": -4.51}, "core's_part_of_a_in_HSE06_MHz": 4.15, "axial_b_MHz": {"HSE06": -5.26, "DD-PBE0": -2.33, "r²SCAN": -15.1, "PBEsol": -20.5}, "principal_values_in_HSE06_MHz": [-17.6, -1.86, -1.72], "axis_of_b_in_HSE06": "0.07 -0.11 0.99", "quadrupole_coupling_eQVzz/h_MHz": {"HSE06": 2.87, "DD-PBE0": 3.13, "r²SCAN": 1.7, "PBEsol": 0.6}, "η_in_HSE06": 0.96}, {"nucleus": "²⁹Si", "count": 1, "place_Å": "-0.54 -2.47 3.91", "from_the_nearest_atom_with_the_most_spin_Å": 3.51, "neighbours": "4 O at 1.60 to 1.62 Å", "spin_on_each_atom": {"HSE06": 0.0, "DD-PBE0": 0.0, "r²SCAN": 0.0, "PBEsol": 0.0}, "isotropic_a_MHz": {"HSE06": 2.04, "DD-PBE0": 1.75, "r²SCAN": 2.52, "PBEsol": 2.01}, "axial_b_MHz": {"HSE06": -0.4, "DD-PBE0": -0.39, "r²SCAN": -0.39, "PBEsol": -0.35}, "principal_values_in_HSE06_MHz": [2.53, 2.36, 1.24], "axis_of_b_in_HSE06": "-0.59 -0.53 0.61"}, {"nucleus": "²⁹Si", "count": 1, "place_Å": "2.03 1.76 -1.57", "from_the_nearest_atom_with_the_most_spin_Å": 4.13, "neighbours": "4 O at 1.57 to 1.64 Å", "spin_on_each_atom": {"HSE06": 0.0, "DD-PBE0": 0.0, "r²SCAN": 0.001, "PBEsol": 0.002}, "spin_in_its_sphere_in_HSE06": {"d": 0.001}, "isotropic_a_MHz": {"HSE06": 0.95, "DD-PBE0": 0.19, "r²SCAN": 5.27, "PBEsol": 7.18}, "axial_b_MHz": {"HSE06": -0.29, "DD-PBE0": -0.23, "r²SCAN": -0.42, "PBEsol": -0.32}, "principal_values_in_HSE06_MHz": [1.38, 1.08, 0.37], "axis_of_b_in_HSE06": "0.21 0.94 -0.25"}], "agreement_between_methods": {"about": "Each is against HSE06. The overlap is 1 − Σ|s − s′|/Σ(|s| + |s′|) over all atoms, and is 1 where their spins are the same. The counts and the mean are over the shells above that have a principal value of 5 MHz or more in HSE06, and the mean is of the changes' sizes, in the principal value whose axis lies nearest to that of HSE06's largest.", "DD-PBE0": {"overlap_of_the_atoms'_spins": 0.96, "shells_with_the_same_sign_of_a": "5 of 5", "same_strongest_shell": true, "mean_change_in_the_largest_principal_value_percent": 22}, "r²SCAN": {"overlap_of_the_atoms'_spins": 0.89, "shells_with_the_same_sign_of_a": "5 of 5", "same_strongest_shell": true, "mean_change_in_the_largest_principal_value_percent": 59}, "PBEsol": {"overlap_of_the_atoms'_spins": 0.71, "shells_with_the_same_sign_of_a": "5 of 5", "same_strongest_shell": true, "mean_change_in_the_largest_principal_value_percent": 99}}, "host_crystal": {"space_group": "P3_221", "primitive_cell_Å": ["4.9192 0.0000 0.0000", "-2.4596 4.2602 0.0000", "0.0000 0.0000 5.4160"], "supercell_matrix": [[-2, 1, 0], [-2, -3, 0], [2, 1, 2]], "nearest_image_Å": 13}, "run_times": ["a rough start in PBEsol or PBEsol+U, an HSE06 relaxation, and the couplings in HSE06 and then in the three other methods, in VASP (144 atoms): 9,830 s on 16 vCPUs (AMD EPYC)."]}